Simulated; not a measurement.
{"series": "Scattering at the faces of Rh (fcc), with about 16 O atoms on each nm², laid at random and annealed", "what_changes": "the face", "about": "These values are gathered from the members' own records, and the series may have further members that aren't given here. A pair of members is compared in the methods that have both. The methods disagree on it if two put it in opposite orders, each by more than any stated margin, and it's otherwise too close to tell if one is within that margin. Signs are counted likewise. A percentage is null where the mean size is within the margin. Agreement between methods doesn't show that they're right.", "quantities": [{"quantity": "drift_lost", "methods_and_checks": ["Plane-wave PAW DFT in the DFT code gave the probabilities with which the face reflects each Bloch state at the Fermi level of a half-infinite crystal into each other one. Boltzmann's equation then gave what that costs a current along the face, with the crystal's own band velocities and one mean free path for all states. Nothing is fitted. Structures were relaxed in r²SCAN (with rVV10 under a sheet), in cells about 1 nm wide, but for steps and ordered layers. A learned potential first relaxed any defects and roughness, and annealed or melted any cover that was laid at random, which may have ordered. All methods share those structures. Faces and their endings were chosen by their geometry, and not by their energies. drift_lost is 0 for a face that keeps every electron's velocity along it, and 1 for a diffuse one, and it passes 1 where electrons are turned back. One minus it is the specularity that gives a thick film the same resistivity under Fuchs' boundary condition on this crystal's own Fermi surface. That isn't the one that the free-electron formula would fit, nor the share that keeps its wavevector. The added resistivity times the thickness is for one such face on a film that is much thicker than the mean free path, and doesn't depend on that path. Both are means over the current's directions in the face, unless one is named. A point defect's cross-section is the rise in drift_lost over the flat bare face's, times the area for each defect. The atoms are frozen. Left out are roughness on scales beyond the cell, any conduction by surface states or by a covering layer itself, collisions while an electron lingers at the face, and a thin film's own quantised bands. This method missed its lab check. The main method differed from 14 measured rises in resistivity of thin single-crystal films, of 6 elemental metals, by a factor of 1.8 on average (all too low), with a guessed roughness or cover and the other face diffuse. In the one magnet it was over fourfold too low. It differed from 12 measured effects of covering or roughening a face by a factor of 2.0 on average, and on differences between one metal's covers did hardly better than predicting none. Nearly all of those measurements are from one laboratory. No compound has a firm check. Earlier calculations of scattering at faces missed too. For adsorbates in eight small cells, a cutoff of 570 eV, a thicker slab and a denser self-consistent mesh each moved drift_lost by at most 1.5%, four times the summed k-points by at most 3% (but one bare face's by 7%), and a deeper and finer relaxation by at most 6%. Cells 1.5 times as wide moved it by at most 3% for four rough faces and by +13% for an oxidised one, and raised four lone adsorbates' cross-sections by 0 to 23%. A smearing of 0.2 eV can itself change a face's reflections. Quantum wave packets, in tight-binding models fitted to DFT, were run on wide unrelaxed films 4 to 10 nm thick, with a lifetime of 15 fs. Their rise over the bulk's resistivity was the following multiple of this model's for the same finite film: 1.07 to 1.4 for rough Cu(111) and Cu(100), 1.4 to 1.6 for rough Rh(111), 1.6 to 2.4 for rough Mo(100), 0.8 to 0.9 for flat Cu(111), 1.2 to 1.3 for flat Rh(111), and 1.6 to 1.9 for flat Mo(100). On flat Cu(100) they gave a rise of 2 to 4%, where this model gives under 0.5%."], "members": [{"member": "Rh(111)", "note": "Of the 16 atoms that were laid on each sample, only 12 and 16 stayed.", "r²SCAN": 0.88, "PBEsol": 0.892, "LAK": 0.887}, {"member": "Rh(100)", "note": "Its two samples' drift_lost differs by 0.24.", "r²SCAN": 0.612, "PBEsol": 0.599, "LAK": 0.626}, {"member": "Rh(110)", "note": "Its own record has a doubt.", "r²SCAN": 0.901, "PBEsol": 0.892, "LAK": 0.913}], "agreement": {"margin": 0.02, "all methods": {"on_each_member's_sign": {"agree": 3, "disagree": 0}, "on_each_pair's_order": {"agree": 2, "disagree": 0, "too_close_to_tell": 1}}, "PBEsol against r²SCAN": {"on_each_member's_sign": {"agree": 3, "disagree": 0}, "on_each_pair's_order": {"agree": 2, "disagree": 0, "too_close_to_tell": 1}, "mean_difference": -0.00333, "mean_absolute_difference_as_percent_of_the_mean_size": 1.4, "mean_absolute_difference_in_changes_between_members_as_percent_of_their_mean_size": 8.7}, "LAK against r²SCAN": {"on_each_member's_sign": {"agree": 3, "disagree": 0}, "on_each_pair's_order": {"agree": 3, "disagree": 0}, "mean_difference": 0.011, "mean_absolute_difference_as_percent_of_the_mean_size": 1.4, "mean_absolute_difference_in_changes_between_members_as_percent_of_their_mean_size": 2.4}}}, {"quantity": "one face's added resistivity times the film's thickness, in µΩ cm nm", "methods_and_checks": ["Plane-wave PAW DFT in the DFT code gave the probabilities with which the face reflects each Bloch state at the Fermi level of a half-infinite crystal into each other one. Boltzmann's equation then gave what that costs a current along the face, with the crystal's own band velocities and one mean free path for all states. Nothing is fitted. Structures were relaxed in r²SCAN (with rVV10 under a sheet), in cells about 1 nm wide, but for steps and ordered layers. A learned potential first relaxed any defects and roughness, and annealed or melted any cover that was laid at random, which may have ordered. All methods share those structures. Faces and their endings were chosen by their geometry, and not by their energies. drift_lost is 0 for a face that keeps every electron's velocity along it, and 1 for a diffuse one, and it passes 1 where electrons are turned back. One minus it is the specularity that gives a thick film the same resistivity under Fuchs' boundary condition on this crystal's own Fermi surface. That isn't the one that the free-electron formula would fit, nor the share that keeps its wavevector. The added resistivity times the thickness is for one such face on a film that is much thicker than the mean free path, and doesn't depend on that path. Both are means over the current's directions in the face, unless one is named. A point defect's cross-section is the rise in drift_lost over the flat bare face's, times the area for each defect. The atoms are frozen. Left out are roughness on scales beyond the cell, any conduction by surface states or by a covering layer itself, collisions while an electron lingers at the face, and a thin film's own quantised bands. This method missed its lab check. The main method differed from 14 measured rises in resistivity of thin single-crystal films, of 6 elemental metals, by a factor of 1.8 on average (all too low), with a guessed roughness or cover and the other face diffuse. In the one magnet it was over fourfold too low. It differed from 12 measured effects of covering or roughening a face by a factor of 2.0 on average, and on differences between one metal's covers did hardly better than predicting none. Nearly all of those measurements are from one laboratory. No compound has a firm check. Earlier calculations of scattering at faces missed too. For adsorbates in eight small cells, a cutoff of 570 eV, a thicker slab and a denser self-consistent mesh each moved drift_lost by at most 1.5%, four times the summed k-points by at most 3% (but one bare face's by 7%), and a deeper and finer relaxation by at most 6%. Cells 1.5 times as wide moved it by at most 3% for four rough faces and by +13% for an oxidised one, and raised four lone adsorbates' cross-sections by 0 to 23%. A smearing of 0.2 eV can itself change a face's reflections. Quantum wave packets, in tight-binding models fitted to DFT, were run on wide unrelaxed films 4 to 10 nm thick, with a lifetime of 15 fs. Their rise over the bulk's resistivity was the following multiple of this model's for the same finite film: 1.07 to 1.4 for rough Cu(111) and Cu(100), 1.4 to 1.6 for rough Rh(111), 1.6 to 2.4 for rough Mo(100), 0.8 to 0.9 for flat Cu(111), 1.2 to 1.3 for flat Rh(111), and 1.6 to 1.9 for flat Mo(100). On flat Cu(100) they gave a rise of 2 to 4%, where this model gives under 0.5%."], "members": [{"member": "Rh(111)", "note": "Of the 16 atoms that were laid on each sample, only 12 and 16 stayed.", "r²SCAN": 4.56, "PBEsol": 4.66, "LAK": 4.59}, {"member": "Rh(100)", "note": "Its two samples' drift_lost differs by 0.24.", "r²SCAN": 4.07, "PBEsol": 4.02, "LAK": 4.13}, {"member": "Rh(110)", "note": "Its own record has a doubt.", "r²SCAN": 5.38, "PBEsol": 5.35, "LAK": 5.43}], "agreement": {"margin": 0.3, "all methods": {"on_each_member's_sign": {"agree": 3, "disagree": 0}, "on_each_pair's_order": {"agree": 3, "disagree": 0}}, "PBEsol against r²SCAN": {"on_each_member's_sign": {"agree": 3, "disagree": 0}, "on_each_pair's_order": {"agree": 3, "disagree": 0}, "mean_difference": 0.00667, "mean_absolute_difference_as_percent_of_the_mean_size": 1.3, "mean_absolute_difference_in_changes_between_members_as_percent_of_their_mean_size": 11.5}, "LAK against r²SCAN": {"on_each_member's_sign": {"agree": 3, "disagree": 0}, "on_each_pair's_order": {"agree": 3, "disagree": 0}, "mean_difference": 0.0467, "mean_absolute_difference_as_percent_of_the_mean_size": 1.0, "mean_absolute_difference_in_changes_between_members_as_percent_of_their_mean_size": 2.3}}}]}